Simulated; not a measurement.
{"formula": "MgZr3Cu4", "space_group": "I4/mmm", "property": "Bader charges", "method": {"name": "r²SCAN, with Bader's analysis of the density", "program": "our DFT code", "known_error": "In our tests on over 100 crystals, our DFT code's and VASP's mean charges of an element differed by 0.01 e in the median, and by about 0.3 e at most, in perchlorates, where our DFT code's match a calculation with all the electrons."}, "notes": ["Sites are numbered by element in the order of the structure's list, and are given only where an element's atoms differ by 0.05 e or more.", "A Bader charge is not an oxidation state: in a salt it's usually smaller, and in an alloy it also counts how the atoms share the space.", "Our own script averages the atoms' charges, and gives any maximum of the density on a bond between two like atoms of a non-metal or metalloid to those atoms.", "Electrons between the atoms, as in an electride, count as an atom's unless the density has a maximum there.", "The remaining notes are on the crystal's structure and ground state.", "r²SCAN can give a metal moments that are too large, or that the real one lacks, and can choose the wrong order."], "structure": {"cell": {"a": 4.51, "c": 13.133}, "sites": [["Mg", "2a", 0, 0, 0], ["Zr", "2b", 0, 0, 0.5], ["Zr", "4e", 0, 0, 0.2401], ["Cu", "8g", 0, 0.5, 0.1178]], "relaxed_in": "r²SCAN", "starting_structure": "a calculated one from the Alexandria database"}, "values": {"mean_charges_e": {"Mg": 1.55, "Zr": 1.3, "Cu": -1.36}, "charges_of_unlike_sites_e": {"Zr1": 1.35, "Zr2": 1.27}, "mean_basin_volumes_Å3": {"Mg": 5.7, "Zr": 15.7, "Cu": 20.2}}, "ground_state": {"method": "r²SCAN", "program": "our DFT code", "energy_above_hull_meV_per_atom": 45, "magnetic_order": "ferromagnetic"}, "run_times": {"this_property": ["Our DFT code, r²SCAN single point with Bader charges (8 atoms, 784 k-points, spin-polarised): 66 s on 4 vCPUs (AMD EPYC)."]}}